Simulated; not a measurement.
{"formula": "Pd2B", "space_group": "Pnnm", "property": "core-level shift in X-ray photoemission", "of": {"line": "Pd 3d", "reference": "palladium, in space group 225"}, "method": {"name": "r²SCAN without spin–orbit coupling, with a core electron lifted to the Fermi level on one atom in a supercell of 48 atoms, and the valence electrons relaxed (ΔSCF). Our own script subtracts the reference crystal's result", "program": "VASP 6.6.1", "known_error": "In our tests on 43 lines of metals it missed the measured shifts by 0.3 eV on average, and Pd's and Pt's in intermetallics were about 0.6 too high."}, "notes": ["A positive shift is a higher binding energy than the reference's. The initial-state part is from the level's depth in the ground state, and the screening part is positive where the hole is screened less well than in the reference. Satellites, vibrations and surfaces are left out.", "The level's depth is from the crystal's own cell, and the screening part from two runs of the supercell with the same settings, with the hole and without. There the hole's atom is a species of its own, and the others may have softer PAW files.", "The reference was calculated at its measured structure."], "values": {"binding_energy_from_the_fermi_level_eV": 336.81, "binding_energy_shift_eV": 1.73, "initial_state_part_eV": 1.05, "screening_part_eV": 0.68, "counted_from": "the Fermi level", "reference_counted_from": "the Fermi level"}, "structure": {"cell": {"a": 4.701, "b": 5.147, "c": 3.145}, "sites": [["Pd", "4g", 0.2547, 0.3437, 0], ["B", "2a", 0, 0, 0]], "relaxed_in": "r²SCAN", "starting_structure": "a measured one from the Crystallography Open Database"}, "ground_state": {"method": "r²SCAN", "program": "our DFT code", "energy_above_hull_meV_per_atom": 0, "magnetic_order": "none"}, "run_times": {"this_property": ["VASP, r²SCAN ground state with its core levels, 2 runs: 15 s (1 atom, 24×24×24 k-mesh) and 72 s (6 atoms, 1,152 k-points) on 16 vCPUs.", "VASP, r²SCAN ΔSCF core-level binding energy from a ground state and a core-hole run, 2 runs: 4.9 min (27 atoms, 4×4×4 k-mesh) and 11 min (48 atoms, 45 k-points) on 16 vCPUs (AMD EPYC).", "Together these used 4.5 vCPU-hours.", "Its runs, timed or not, include those on its reference."]}}